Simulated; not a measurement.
{"formula": "VW2B4", "space_group": "Immm", "property": "magnetic ground state among collinear orders", "method": {"name": "r²SCAN", "program": "dft", "known_error": "On metals of V to Ni other than oxides and halides in our tests, it told rightly whether a magnet has a net moment or is an antiferromagnet in 82 of 96, made strong magnets' net moments 14% too large on average, and gave moments to 13 of 22 that have no magnetic order. Its competing phases and elements may have used any of our builds. Put on one zero, their energies agreed within 0.13 meV per atom in nine of ten, but about one magnetic run in fifty ended in another state."}, "notes": ["The moments are spins alone, and a site's is that within a sphere whose radius is about 0.4 of its atom's shortest bond.", "The values with spin–orbit coupling rest on a further run, with no atom moved and the spins started along c. All the others leave it out.", "Plain r²SCAN's moments in the antiferromagnetic metals that we tested were about right where the measured ones are large, but 1 to 2 μB too high where those are about 2 μB or less. Plain r²SCAN also gives moments, small or large, to many metals that have no magnetic order."], "caution": "Some of these results are doubtful; see the notes after them.", "structure": {"cell": {"a": 3.049, "b": 3.118, "c": 13.687}, "sites": [["V", "2a", 0, 0, 0], ["W", "4j", 0.5, 0, 0.1851], ["B", "4i", 0, 0, 0.4373], ["B", "4j", 0.5, 0, 0.369]], "relaxed_in": "r²SCAN", "starting_structure": "a calculated one, made by putting other elements into a structure from the Materials Project or the Crystallography Open Database and relaxing it with the learned potential PET-OMat"}, "values": {"magnetic_order": "antiferromagnetic", "kind_of_order_is_decided_in_this_method": true, "net_moment_μB_per_formula_unit": 0.0, "site_moments_μB": {"V": [0.46, -0.46]}, "with_spin_orbit": {"sizes_of_spin_moments_μB": {"V": 0.44}}, "without_it_on_the_same_k_points": {"sizes_of_spin_moments_μB": {"V": 0.44}}, "list_of_orders": [{"order": "the ground state's order (spins opposed in all of the V–V pairs at 3.05 Å and all at 3.11 Å)", "energy_meV_per_magnetic_atom": -8.9}, {"order": "no moments", "energy_meV_per_magnetic_atom": 0}]}, "ground_state": {"method": "r²SCAN", "program": "dft", "energy_above_hull_meV_per_atom": 32}, "notes_on_the_results": {"notes": ["By their coarse meshes of k-points, the list's energies can be several meV off.", "Spins are opposed in all of the V–V pairs at 3.05 Å and in all at 3.12 Å. The spins form alternating (110) layers, 2.2 Å apart. Only some starts reach its moments, and DFT often gives such a metal moments that the real one lacks, so this one's may not be real.", "This is the lowest state found from eight collinear starts. The list's distances and energies, per V, are from rougher runs with fewer k-points, on the structure relaxed from parallel spins. With the two compared states relaxed and with the full k-points, this state lies 9.4 meV per V below the state without moments."]}}